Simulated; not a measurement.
{"formula": "Ag6SnSb", "space_group": "Pmm2", "property": "relaxed structure and formation energy", "method": {"name": "r²SCAN", "program": "dft", "known_error": "On alloys and other crystals with few anions or none in our tests, it missed measured formation enthalpies by 0.05 eV per atom and volumes by 1.5% on average. Its competing phases and elements may have used any of our builds. Put on one zero, their energies agreed within 0.13 meV per atom in nine of ten, but about one magnetic run in fifty ended in another state."}, "notes": ["A learned potential took the relaxation's first steps, and DFT finished it. No distortion of lower symmetry was looked for, except any that an order of spins or orbitals brings, so the crystal may be unstable against one.", "The values with spin–orbit coupling rest on a further run, with no atom moved. All the others leave it out.", "The hull is built from a list of measured and predicted phases of these elements, in the same method. Most of those were relaxed by a learned potential and then loosely by DFT, which in a few left the potential's cell as it was.", "In our tests the cohesive energies of 22 transition metals missed by 0.4 eV per atom on average, and a compound carries its elements' errors in proportion.", "The states at the Fermi level are averaged over about 0.1 eV.", "A label such as Ag1 counts that element's sites, in the structure's order.", "The formation energy is relative to fcc Ag, grey Sn and rhombohedral Sb.", "Our list of phases has no other structure of this formula, so none was compared.", "The relaxed crystal is itself among the listed phases, one from the Materials Project.", "r²SCAN puts grey tin, the reference for Sn, about 0.1 eV per atom too far below white tin, the metal (against the real difference in Mehl et al., arXiv:2010.07168). So a metal's formation energy can be about 0.1 eV too high for each Sn atom, as our fit to measured intermetallics also finds, with a wide scatter. That changes its energy above the hull only where elemental Sn is a competing phase."], "structure": {"cell": {"a": 4.804, "b": 6.054, "c": 5.262}, "sites": [["Ag", "1a", 0, 0, 0], ["Ag", "1d", 0.5, 0.5, 0.3505], ["Ag", "2g", 0, 0.2535, 0.5214], ["Ag", "2h", 0.5, 0.2543, 0.8414], ["Sn", "1b", 0, 0.5, 0.0138], ["Sb", "1c", 0.5, 0, 0.3507]], "relaxed_in": "r²SCAN", "before_relaxation": {"source": "a calculated one from the Materials Project", "space_group": "Pmm2", "cell": {"a": 4.805, "b": 6.025, "c": 5.303}, "sites": [["Ag", "1a", 0, 0, 0], ["Ag", "1d", 0.5, 0.5, 0.35], ["Ag", "2g", 0, 0.2527, 0.5231], ["Ag", "2h", 0.5, 0.254, 0.8405], ["Sn", "1b", 0, 0.5, 0.0146], ["Sb", "1c", 0.5, 0, 0.3506]]}}, "values": {"formation_energy_eV_per_atom": 0.031, "energy_above_hull_meV_per_atom": 36, "cohesive_energy_eV_per_atom": 2.85, "band_gap_eV": 0.0, "states_at_fermi_level_per_eV_per_atom": 0.22, "unenhanced_sommerfeld_coefficient_mJ_per_K2_per_mol_of_atoms": 0.51, "density_g_per_cm3": 9.63, "volume_Å3_per_atom": 19.13, "magnetic_order": "none", "formation_energy_with_spin_orbit_eV_per_atom": 0.033, "band_gap_with_spin_orbit_eV": 0.0, "states_at_fermi_level_with_spin_orbit_per_eV_per_atom": 0.22, "dimensions_of_bonding": 3, "is_polar": true, "nearest_neighbours_Å": {"Ag–Ag": 2.93, "Ag–Sn": 2.97, "Ag–Sb": 2.99}, "neighbours": {"Ag1": "8 Ag (2 at 2.95, 4 at 2.97 and 2 at 3.14 Å), 2 Sn at 3.03 Å and 2 Sb at 3.03 Å [anticuboctahedron]", "Ag2": "8 Ag (4 at 2.97, 2 at 2.98 and 2 at 3.06 Å), 2 Sn at 2.99 Å and 2 Sb at 3.03 Å [anticuboctahedron]", "Ag3": "8 Ag at 2.93 to 3.14 Å, 2 Sb at 2.99 Å and 2 Sn at 2.99 and 3.06 Å [anticuboctahedron]", "Ag4": "8 Ag at 2.93 to 3.08 Å, 2 Sn at 2.97 Å and 2 Sb at 3.01 and 3.09 Å [anticuboctahedron]", "Sn": "12 Ag at 2.97 to 3.06 Å [anticuboctahedron]", "Sb": "12 Ag at 2.99 to 3.09 Å [anticuboctahedron]"}, "lowest_mixture_of_other_formulas": [{"formula": "Ag", "share_of_atoms": 0.75}, {"formula": "SnSb", "space_group": "C2/m", "share_of_atoms": 0.25, "formation_energy_eV_per_atom": -0.019, "structure_is_by_analogy": true}], "energy_above_that_mixture_meV_per_atom": 36}, "notes_on_the_results": {"notes": ["No lower state came from starting with parallel or opposed spins."]}, "run_times": {"relaxation_and_ground_state": ["The learned potential PET-MAD, first guess at the structure, which DFT may not use (8 atoms): 15 s on 4 vCPUs (AMD EPYC).", "r²SCAN single point, 8 runs (8 atoms): from 10 s (200 k-points, light settings) to 35 s (72 k-points, spin-polarised) on 4 vCPUs (Intel Xeon), summing to 2.8 min.", "r²SCAN single point, 4 runs (16 atoms, spin-polarised, light settings): from 14 s (5×5×5 k-mesh) to 17 s (108 k-points) on 16 vCPUs (AMD EPYC), summing to 60 s.", "r²SCAN relaxation, 2 runs (8 atoms, 5 steps): 11 s (252 k-points) and 15 s (588 k-points) on 16 vCPUs (AMD EPYC).", "r²SCAN single point with band energies (8 atoms, 300 k-points, bands at 255 k-points): 16 s on 16 vCPUs (AMD EPYC).", "r²SCAN single point with density of states (8 atoms, 108 k-points, 864-point k-mesh for the density of states): 31 s on 4 vCPUs (Intel Xeon).", "r²SCAN+SOC single point with density of states (8 atoms, 108 k-points, 864-point k-mesh for the density of states): 28 s on 16 vCPUs (AMD EPYC).", "Together these used 49 vCPU-minutes."]}}